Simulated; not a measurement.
{"formula": "Rb2V4O9", "space_group": "P4_2/m", "property": "refractive index and optical absorption", "method": {"name": "r²SCAN+U by independent particles, moved to HSE06's gap, without excitons, local fields, phonons or spin–orbit coupling", "program": "dft", "known_error": "We have no test on magnets, and in our tests on 54 other crystals with direct gaps over 1.2 eV, it missed the refractive index measured below the gap by 3% on average."}, "notes": ["In a magnet one shift for all transitions is crude, and those within an ion's own shell, which colour many such crystals, are missing.", "The onsets share the error of HSE06's gap. In our tests on seven magnetic oxides of Ti or V, HSE06's gap was 0.9 to 2.2 eV wider than the measured one.", "The remaining notes are on the crystal's structure and ground state.", "r²SCAN+U can choose the wrong magnetic order, or give one to a crystal that really has none.", "A U can give moments to a compound with one d electron that really has none, as it does the metal SrVO₃, and VO₂, whose ions really pair."], "caution": "The crystal's structure or ground state is in some doubt; see the notes after the results.", "structure": {"cell": {"a": 5.657, "c": 14.894}, "sites": [["Rb", "4j", 0.2465, 0.2692, 0], ["V", "8k", 0.1457, 0.2881, 0.3008], ["O", "2e", 0, 0, 0.25], ["O", "8k", 0.1878, 0.6231, 0.2869], ["O", "8k", 0.2275, 0.7749, 0.0967]], "relaxed_in": "r²SCAN+U (U = 1 eV on V)", "starting_structure": "a calculated one from the Materials Project"}, "values": {"refractive_index_at_long_wavelengths": 1.85, "electronic_permittivity": 3.43, "refractive_index_at_589_nm": 1.89, "refractive_index_at_589_nm_by_polarisation": {"across c": 1.84, "along c": 1.99}, "birefringence_at_long_wavelengths": 0.144, "birefringence_at_589_nm": 0.147, "abbe_number": 28, "onset_of_direct_absorption_at_1_per_μm_eV": 3.8, "onset_above_band_gap_eV": 0.0, "onset_of_direct_absorption_at_10_per_μm_eV": 4.33, "direct_absorption_at_589_nm_per_μm": 0, "efficiency_of_an_ideal_solar_cell_0.5_μm_thick_by_direct_absorption_percent": 0.2}, "ground_state": {"method": "r²SCAN+U", "program": "dft", "energy_above_hull_meV_per_atom": 0, "magnetic_order": "antiferromagnetic", "kind_of_order_is_decided_in_this_method": false}, "notes_on_the_results": {"notes": ["Every transition is moved up by 1.58 eV, which makes the least direct gap 3.80 eV, as in HSE06. That is also its band gap.", "The transition across r²SCAN+U's least direct gap is weak: its Kane energy 2|p|²/m is 0.03 eV, as a mean over polarisations (0.04 across c and 0.00 along c). Several states lie at each end, and the Kane energy is summed over those at one end. The first transition at that point whose mean Kane energy is 1 eV or more lies 2.83 eV higher.", "Some polarisation reaches 1 per μm at 3.80 eV, and at 4.17 eV all of them do, a spread of 0.37 eV. By axis, it is first reached at 3.80 eV across c and 4.10 eV along c. In between, the strongest absorption falls back to 0.57 per μm, at 4.07 eV.", "Up to 11 eV, the mean ε₂, smoothed, has peaks of 0.95 at 4.4 eV, 1.0 at 5.1 eV, 4.8 at 7.7 eV and 5.1 at 8.9 eV.", "The remaining notes are on the crystal's structure and ground state.", "The magnetic order is undecided, since the lowest states are too close to rank with confidence."]}, "run_times": {"this_property": ["HSE06 single point with band energies (60 atoms, 4 k-points, bands at 4 k-points, spin-polarised): 1.7 min on 32 vCPUs (AMD EPYC).", "r²SCAN+U single point with independent-particle optics, 2 runs (60 atoms, 75 k-points, spin-polarised): 2.0 min (1 k-point for the optics, 168 empty bands) and 75 min (275 empty bands) on 16 vCPUs (AMD EPYC).", "Together these used 22 vCPU-hours."]}}